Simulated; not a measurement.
{"formula": "Ca2TaIr3", "space_group": "P6_3/mmc", "property": "optical response and colour of a metal", "method": {"name": "r²SCAN", "program": "dft", "known_error": "In our tests on 21 metals, its reflectance near 633 nm missed the measured one by 4 percentage points in the median, but by 19 to 28 in copper, TiN and AuAl₂, and in an earlier test by 38 in VN."}, "notes": ["The spectrum is that of independent particles, without local fields or spin–orbit coupling. The free electrons' damping isn't calculated, but taken as 0.1 eV. The transitions between bands are smeared by 0.1 eV, and their lifetimes, which would smooth peaks and dips, are left out.", "A reflectance is a flat surface's at normal incidence, and the colour is that of its mirror reflection in daylight. They and ε are means over polarisations. The film is free-standing and has that mean ε, and the sunlight is AM1.5G. The sphere is far smaller than the wavelength, and a value for a range is a mean over photon energy. The dip is the lowest clear local minimum from 390 to 750 nm, and its place is only rough.", "The lowest plasmon is taken as the first energy at which ε₁ rises through zero with an ε₂ under 2, or under 5 if that zero is sharp. The strongest peak of energy loss can lie far higher. Over 8 eV ε₁ often grazes zero, so the plasmon can be many eV wide, and another zero could have counted. Its energy hasn't been tested against measurement."], "values": {"unscreened_plasma_energy_of_free_electrons_eV": 4.04, "least_unscreened_plasma_energy_over_polarisations_eV": 3.56, "polarisation_of_plasmon_and_onset": "along c", "lowest_plasmon_eV": 13.53, "interband_onset_eV": null, "reflectance_percent": {"450 nm": 46, "550 nm": 55, "633 nm": 56, "650 nm": 55}, "permittivity_at_633_nm": {"ε1": 1.8, "ε2": 25}, "dip_in_reflectance": {"wavelength_nm": 440, "reflectance_percent": 46}, "interband_ε2": {"0.5 eV": 42, "0.75 eV": 30, "1 eV": 26, "1.25 eV": 35, "1.5 eV": 25, "2 eV": 24, "3 eV": 15, "5 eV": 8.0}, "colour_CIELAB": {"L*": 79, "a*": 0, "b*": 8, "C*": 8}, "sunlight_absorbed_by_an_opaque_piece_percent": 43, "daylight_through_a_10_nm_film_percent": 23, "width_of_hyperbolic_range_eV": 0.0, "absorption_of_a_small_sphere_in_water_um2_per_um3": {"400 to 700 nm": 14, "700 to 1350 nm": 5.0}, "mean_interband_ε2_from_800_to_2500_nm": 31}, "structure": {"cell": {"a": 5.657, "c": 8.043}, "sites": [["Ca", "4f", "1/3", "2/3", 0.0695], ["Ta", "2a", 0, 0, 0], ["Ir", "6h", 0.8268, 0.6536, 0.25]], "relaxed_in": "r²SCAN", "starting_structure": "a guess, made by putting other elements into another crystal's structure, and relaxing or resizing it with learned potentials"}, "ground_state": {"method": "r²SCAN", "program": "dft", "energy_above_hull_meV_per_atom": 0, "magnetic_order": "none"}, "notes_on_the_results": {"notes": ["The free electrons' plasma energy is 4.04 eV (3.6 across c and 4.8 along c). The plasmon is given for light polarised along c, where the crystal conducts best. That polarisation's ε₁ first rises through zero at 1.35 eV, but with an ε₂ of 25 that is too damped to count as a plasmon. The lowest zero that is sharp, or has little loss, is the plasmon at 13.53 eV.", "Up to 8 eV, the mean ε₂ of the transitions between bands has local peaks of 35 at 1.2 eV and 17 at 3.2 eV. For light polarised along c, the ε₂ of the transitions between bands is already over 1 at 0.3 eV, the lowest energy that is looked at, so no onset is given. A clear window, in which it stays under 1 just above the plasmon, is looked for only where the plasmon lies under 5 eV.", "The absorption of a small sphere of it in water has no strong, clear peak between 0.5 and 5 eV, but rises to 67 μm² per μm³ by 5 eV. The sphere's plasmon needs ε₁ near −3.5 and a small ε₂.", "From 2.42 eV to 3.30 eV, ε₁ is negative for one polarisation and positive for another, and that is the widest of several such stretches. But to count as hyperbolic it has to be larger in size than ε₂ in both, and no such range is 0.05 eV wide. Within that stretch it comes nearest at 2.59 eV, where ε is 2.8 + 13i across c and −3.7 + 17i along c."]}, "run_times": {"this_property": ["r²SCAN single point with independent-particle optics (12 atoms, 384 k-points, 210 bands, k·p interpolation between the k-points): 3.4 min on 4 vCPUs (AMD EPYC)."]}}